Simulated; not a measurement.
{"formula": "CrFeCoGa", "space_group": "F-43m", "property": "relaxed structure and formation energy", "method": {"name": "r²SCAN", "program": "dft", "known_error": "On magnetic metals in our tests, it missed measured formation enthalpies by 0.08 eV per atom and volumes by 2% on average. Its competing phases and elements may have used one too. Put on one zero, their energies agreed within 0.13 meV per atom in nine of ten, but about one magnetic run in fifty ended in another state."}, "notes": ["A learned potential took the relaxation's first steps, and DFT finished it. No distortion of lower symmetry was looked for, except any that an order of spins or orbitals brings, so the crystal may be unstable against one.", "The hull is built from a list of measured and predicted phases of these elements, in the same method. Most of those were relaxed by a learned potential and then loosely by DFT, which in a few left the potential's cell as it was.", "In our tests the cohesive energies of 22 transition metals missed by 0.4 eV per atom on average, and a compound carries its elements' errors in proportion.", "The states at the Fermi level are averaged over about 0.1 eV.", "Our list of phases has no other structure of this formula, so none was compared.", "r²SCAN puts the magnetic metals Cr, Fe and Co too low in energy beside many of their compounds, so one that has been made can seem unstable, most of all where that element is among its competing phases. In our tests, the formation energies of CoSb, Co₂P, Zr₂Co, HfCo₂, FeGe, FeSi and Cr₃Si lay about 0.1 to 0.2 eV per atom above measured ones, but those of Pt's alloys with Cr or Fe (CrPt₃, FePt, FePt₃ and Fe₃Pt) lay about as far below.", "r²SCAN can give a metal moments that are too large, or that the real one lacks, and can choose the wrong order."], "structure": {"cell": {"a": 5.773}, "sites": [["Cr", "4a", 0, 0, 0], ["Fe", "4c", 0.25, 0.25, 0.25], ["Co", "4d", 0.75, 0.75, 0.75], ["Ga", "4b", 0.5, 0.5, 0.5]], "relaxed_in": "r²SCAN", "before_relaxation": {"source": "a calculated one from the Materials Cloud three-dimensional crystals database, as copied in the data set Massive Atomic Diversity", "space_group": "F-43m", "cell": {"a": 5.636}, "sites": [["Cr", "4a", 0, 0, 0], ["Fe", "4c", 0.25, 0.25, 0.25], ["Co", "4d", 0.75, 0.75, 0.75], ["Ga", "4b", 0.5, 0.5, 0.5]]}}, "values": {"formation_energy_eV_per_atom": 0.008, "energy_above_hull_meV_per_atom": 182, "cohesive_energy_eV_per_atom": 3.92, "band_gap_eV": 0.0, "states_at_fermi_level_per_eV_per_atom": 0.33, "unenhanced_sommerfeld_coefficient_mJ_per_K2_per_mol_of_atoms": 0.78, "density_g_per_cm3": 8.16, "volume_Å3_per_atom": 12.03, "magnetic_order": "ferrimagnetic", "kind_of_order_is_decided_in_this_method": true, "net_moment_μB_per_formula_unit": 2.0, "dimensions_of_bonding": 3, "is_polar": false, "nearest_neighbours_Å": {"Cr–Co": 2.5, "Cr–Fe": 2.5, "Fe–Ga": 2.5}, "neighbours": {"Cr": "4 Fe at 2.50 Å, 4 Co at 2.50 Å and 6 Ga at 2.89 Å", "Fe": "4 Cr at 2.50 Å, 4 Ga at 2.50 Å and 6 Co at 2.89 Å", "Co": "4 Cr at 2.50 Å, 4 Ga at 2.50 Å and 6 Fe at 2.89 Å", "Ga": "4 Fe at 2.50 Å, 4 Co at 2.50 Å and 6 Cr at 2.89 Å"}, "lowest_mixture_of_other_formulas": [{"formula": "CrGa", "space_group": "P4/mmm", "share_of_atoms": 0.423, "formation_energy_eV_per_atom": -0.126, "structure_is_by_analogy": true}, {"formula": "Fe9Co7", "space_group": "Pm-3m", "share_of_atoms": 0.308, "formation_energy_eV_per_atom": -0.205, "structure_is_from": "the Materials Project"}, {"formula": "Fe2Co3Ga", "space_group": "P-3m1", "share_of_atoms": 0.231, "formation_energy_eV_per_atom": -0.25, "structure_is_from": "Alexandria"}, {"formula": "Cr", "share_of_atoms": 0.038}], "energy_above_that_mixture_meV_per_atom": 182}, "measured": ["Measured: saturation moment per atom 0.5175 μB (cubic quaternary Heusler, LiMgPdSn type, 8 K, magnetisation isotherm)."], "notes_on_the_results": {"notes": ["The formation energy is relative to antiferromagnetic bcc Cr, ferromagnetic bcc Fe, ferromagnetic fcc Co (lower in r²SCAN than its usual form) and α-Ga."]}, "run_times": {"relaxation_and_ground_state": ["r²SCAN single point, 17 runs: from 6 s (4 atoms, 1,024 k-points, light settings) to 26 s (8 atoms, 512 k-points, spin-polarised, light settings) on 4 vCPUs (AMD EPYC), summing to 3.5 min.", "r²SCAN relaxation (4 atoms, 9×9×9 k-mesh, spin-polarised, 5 steps): 47 s on 4 vCPUs (AMD EPYC).", "r²SCAN single point, 2 runs (spin-polarised, light settings): 55 s (4 atoms, 1,024 k-points) and 2.8 min (8 atoms, 512 k-points) on 4 vCPUs (AMD EPYC).", "r²SCAN relaxation, 6 runs (spin-polarised): from 8 s (4 atoms, 16×16×16 k-mesh, 2 steps) to 24 s (4 atoms, 17×17×17 k-mesh, 4 steps) on 16 vCPUs (AMD EPYC), summing to 98 s.", "r²SCAN relaxation, 2 runs (4 atoms, 9×9×9 k-mesh, spin-polarised): 13 s (7 steps) and 13 s (5 steps) on 4 vCPUs (AMD EPYC).", "r²SCAN single point with band energies (4 atoms, 16×16×16 k-mesh, bands at 145 k-points, spin-polarised): 23 s on 4 vCPUs (AMD EPYC).", "Together these used 61 vCPU-minutes."]}}